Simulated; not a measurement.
{"formula": "TiRuGa", "space_group": "I4mm", "property": "Bader charges", "method": {"name": "r²SCAN, with Bader's analysis of the density", "program": "our DFT code", "known_error": "In our tests on over 100 crystals, our DFT code's and VASP's mean charges of an element differed by 0.01 e in the median, and by about 0.3 e at most, in perchlorates, where our DFT code's match a calculation with all the electrons."}, "notes": ["A Bader charge is not an oxidation state: in a salt it's usually smaller, and in an alloy it also counts how the atoms share the space.", "Our own script averages the atoms' charges, and gives any maximum of the density on a bond between two like atoms of a non-metal or metalloid to those atoms.", "Electrons between the atoms, as in an electride, count as an atom's unless the density has a maximum there.", "The remaining notes are on the crystal's structure and ground state.", "r²SCAN can give a metal moments that are too large, or that the real one lacks, and can choose the wrong order."], "caution": "The crystal's structure or ground state is in some doubt; see the notes after the results.", "values": {"mean_charges_e": {"Ti": 1.33, "Ru": -1.1, "Ga": -0.22}, "mean_basin_volumes_Å3": {"Ti": 9.8, "Ru": 19.0, "Ga": 14.9}}, "structure": {"cell": {"a": 3.171, "c": 8.688}, "sites": [["Ti", "2a", 0, 0, 0], ["Ru", "2a", 0, 0, 0.3421], ["Ga", "2a", 0, 0, 0.6782]], "relaxed_in": "r²SCAN", "starting_structure": "a calculated one from the Alexandria database"}, "ground_state": {"method": "r²SCAN", "program": "our DFT code", "energy_above_hull_meV_per_atom": 75, "magnetic_order": "antiferromagnetic", "kind_of_order_is_decided_in_this_method": false}, "notes_on_the_results": {"notes": ["The remaining notes are on the crystal's structure and ground state.", "The magnetic order is undecided, since the lowest states are too close to rank with confidence."]}, "run_times": {"this_property": ["Our DFT code, r²SCAN single point with Bader charges (6 atoms, 2,700 k-points, spin-polarised): 35 s on 16 vCPUs (Intel Xeon)."]}}